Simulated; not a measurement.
{"formula": "Y3Fe2Ga9", "space_group": "Immm", "property": "relaxed structure and formation energy", "method": {"name": "r²SCAN", "program": "dft", "known_error": "On magnetic metals in our tests, it missed measured formation enthalpies by 0.08 eV per atom and volumes by 2% on average. Its competing phases and elements may have used any of our builds. Put on one zero, their energies agreed within 0.13 meV per atom in nine of ten, but about one magnetic run in fifty ended in another state."}, "notes": ["A learned potential took the relaxation's first steps, and DFT finished it. No distortion of lower symmetry was looked for, except any that an order of spins or orbitals brings, so the crystal may be unstable against one.", "The hull is built from a list of measured and predicted phases of these elements, in the same method. Most of those were relaxed by a learned potential and then loosely by DFT, which in a few left the potential's cell as it was.", "In our tests the cohesive energies of 22 transition metals missed by 0.4 eV per atom on average, and a compound carries its elements' errors in proportion.", "The states at the Fermi level are averaged over about 0.1 eV.", "A label such as Y1 counts that element's sites, in the structure's order.", "The formation energy is relative to hcp Y (ferromagnetic in r²SCAN, unlike the real metal; the moments lower that metal by about 40 meV per Y atom), ferromagnetic bcc Fe and α-Ga.", "Our list of phases has no other structure of this formula, so none was compared.", "r²SCAN puts the magnetic metals Cr, Fe and Co too low in energy beside many of their compounds, so one that has been made can seem unstable, most of all where that element is among its competing phases. In our tests, the formation energies of CoSb, Co₂P, Zr₂Co, HfCo₂, FeGe, FeSi and Cr₃Si lay about 0.1 to 0.2 eV per atom above measured ones, but those of Pt's alloys with Cr or Fe (CrPt₃, FePt, FePt₃ and Fe₃Pt) lay about as far below.", "r²SCAN can give a metal moments that are too large, or that the real one lacks, and can choose the wrong order."], "values": {"formation_energy_eV_per_atom": -0.504, "energy_above_hull_meV_per_atom": 33, "cohesive_energy_eV_per_atom": 3.88, "band_gap_eV": 0.0, "states_at_fermi_level_per_eV_per_atom": 0.31, "unenhanced_sommerfeld_coefficient_mJ_per_K2_per_mol_of_atoms": 0.72, "density_g_per_cm3": 6.79, "volume_Å3_per_atom": 17.56, "magnetic_order": "antiferromagnetic", "kind_of_order_is_decided_in_this_method": true, "net_moment_μB_per_formula_unit": 0.0, "dimensions_of_bonding": 3, "is_polar": false, "nearest_neighbours_Å": {"Fe–Ga": 2.51, "Ga–Ga": 2.53, "Y–Fe": 3.0, "Y–Ga": 3.03}, "neighbours": {"Y1": "12 Ga at 3.12 Å", "Y2": "2 Fe at 3.00 Å and 14 Ga at 3.03 to 3.46 Å", "Fe": "8 Ga (2 at 2.51, 4 at 2.66 and 2 at 2.77 Å) and 2 Y at 3.00 Å", "Ga1": "4 Ga at 2.61 Å, 4 Fe at 2.77 Å and 4 Y at 3.18 Å [cuboctahedron]", "Ga2": "4 Ga (2 at 2.53, 1 at 2.61 and 1 at 2.77 Å), 2 Fe at 2.66 Å and 4 Y (2 at 3.03, 1 at 3.12 and 1 at 3.46 Å) [1 more Ga at 3.24 Å]", "Ga3": "1 Fe at 2.51 Å, 4 Ga (2 at 2.53, 1 at 2.58 and 1 at 2.77 Å) and 5 Y (2 at 3.11, 2 at 3.12 and 1 at 3.46 Å)"}, "shortest_distances_of_other_pairs_Å": {"Fe–Fe": 3.62, "Y–Y": 3.81}, "lowest_mixture_of_other_formulas": [{"formula": "YGa2", "space_group": "P6/mmm", "share_of_atoms": 0.579, "formation_energy_eV_per_atom": -0.773, "structure_is_from": "the Materials Project"}, {"formula": "YFe5Ga7", "space_group": "Imm2", "share_of_atoms": 0.279, "formation_energy_eV_per_atom": -0.271, "structure_is_from": "Alexandria"}, {"formula": "FeGa3", "space_group": "P4_2/mnm", "share_of_atoms": 0.143, "formation_energy_eV_per_atom": -0.103, "structure_is_from": "the Materials Project"}], "energy_above_that_mixture_meV_per_atom": 33}, "structure": {"cell": {"a": 4.202, "b": 9.435, "c": 12.405}, "sites": [["Y", "2a", 0, 0, 0], ["Y", "4i", 0, 0, 0.3074], ["Fe", "4h", 0, 0.1919, 0.5], ["Ga", "2d", 0.5, 0, 0.5], ["Ga", "8l", 0, 0.2831, 0.1305], ["Ga", "8l", 0, 0.3635, 0.3454]], "relaxed_in": "r²SCAN", "before_relaxation": {"source": "a calculated one from the Alexandria database", "space_group": "Immm", "cell": {"a": 4.21, "b": 9.471, "c": 12.403}, "sites": [["Y", "2a", 0, 0, 0], ["Y", "4i", 0, 0, 0.3046], ["Fe", "4h", 0, 0.183, 0.5], ["Ga", "2d", 0.5, 0, 0.5], ["Ga", "8l", 0, 0.2843, 0.1299], ["Ga", "8l", 0, 0.3627, 0.3473]]}}, "run_times": {"relaxation_and_ground_state": ["The learned potential PET-OMat, first guess at the structure, which DFT may not use (14 atoms): 8 s on 4 vCPUs (AMD EPYC).", "r²SCAN single point, 2 runs (14 atoms): 18 s (40 k-points, spin-polarised) and 20 s (288 k-points, light settings) on 4 vCPUs (AMD EPYC).", "r²SCAN single point, 20 runs (spin-polarised): from 15 s (14 atoms, 288 k-points, light settings) to 66 s (28 atoms, 150 k-points, light settings) on 16 vCPUs (AMD EPYC), summing to 10 min.", "r²SCAN relaxation, 3 runs (spin-polarised): from 21 s (14 atoms, 160 k-points, 6 steps) to 70 s (28 atoms, 84 k-points, 6 steps) on 16 vCPUs (AMD EPYC), summing to 2.1 min.", "r²SCAN single point with band energies (28 atoms, 200 k-points, bands at 117 k-points, spin-polarised): 92 s on 16 vCPUs (AMD EPYC).", "Together these used 3.8 vCPU-hours."]}}